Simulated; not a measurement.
{"formula": "Ti3Nb2In2", "space_group": "C2/m", "property": "magnetic ordering temperature, exchange couplings and magnons", "method": {"name": "r²SCAN linear response, with a classical Monte Carlo", "program": "The DFT code and UppASD 6.0.2"}, "notes": ["The spins are turned slightly, with all the electrons free to relax, and the energy is mapped on E = −Σ J e·e over pairs of unit vectors, so a positive J favours parallel spins.", "The Curie–Weiss temperature is much rougher than an ordering temperature, and can have the wrong sign where couplings compete.", "A coupling's neighbours are the number of such pairs that an atom of its first site has, on average.", "An element's sites are numbered as they come in the structure.", "The remaining notes are on the crystal's structure and ground state.", "r²SCAN can give a metal moments that are too large, or that the real one lacks, and can choose the wrong order."], "caution": "Some of these results are doubtful; see the notes after them.", "values": {"curie_temperature_K": 89, "mean_field_temperature_K": 122, "curie_weiss_temperature_K": 14, "model_keeps_the_order": true, "magnon_bandwidth_meV": 203, "spin_wave_stiffness_meV_Å2": 1280, "exchange_stiffness_pJ_per_m": 2.2, "mean_spins_with_what_they_induce_μB": {"Ti1": 0.97, "Ti2": 0.21}, "chief_couplings": [{"pair": "Ti2–Ti2", "distance_Å": 2.84, "neighbours": 2, "spins": "parallel", "J_meV": 1.3}, {"pair": "Ti2–Ti2", "distance_Å": 3.4, "neighbours": 1, "spins": "parallel", "J_meV": -1.0}, {"pair": "Ti2–Ti2", "distance_Å": 3.64, "neighbours": 2, "spins": "parallel", "J_meV": -2.0}, {"pair": "Ti1–Ti2", "distance_Å": 3.16, "neighbours": 2, "spins": "opposed", "J_meV": -8.6}, {"pair": "Ti1–Ti2", "distance_Å": 4.56, "neighbours": 2, "spins": "opposed", "J_meV": -1.7}, {"pair": "Ti1–Ti2", "distance_Å": 5.24, "neighbours": 4, "spins": "opposed", "J_meV": 1.3}, {"pair": "Ti1–Ti2", "distance_Å": 5.37, "neighbours": 4, "spins": "opposed", "J_meV": -1.5}, {"pair": "Ti1–Ti1", "distance_Å": 3.64, "neighbours": 2, "spins": "parallel", "J_meV": 1.4}, {"pair": "Ti1–Ti1", "distance_Å": 5.4, "neighbours": 4, "spins": "parallel", "J_meV": 3.7}]}, "structure": {"cell": {"a": 10.157, "b": 3.645, "c": 7.064, "beta": 97.47}, "sites": [["Ti", "2a", 0, 0, 0], ["Ti", "4i", 0.151, 0, 0.4204], ["Nb", "4i", 0.2899, 0, 0.8645], ["In", "4i", 0.4268, 0, 0.2857]], "relaxed_in": "r²SCAN", "starting_structure": "a calculated one from the Alexandria database"}, "ground_state": {"method": "r²SCAN", "program": "dft", "energy_above_hull_meV_per_atom": 51, "magnetic_order": "ferromagnetic"}, "notes_on_the_results": {"notes": ["In this calculation it is a metal. The moment on Nb (0.23 μB) counts as induced, and not as a spin. Induced moments are by Hirshfeld's partitioning.", "All of one atom's couplings add up to: Ti1 +48.9, Ti2 +12.0 meV. In such a sum each counts as positive where it favours this order. The model fades them out between 12 and 24 Å, and each sum is of the faded ones, though the chief couplings are given whole. Couplings that aren't listed change these sums markedly. In the model, parallel spins lie 21 meV per spin above this order, with the structure held.", "In the model this order is stable against every small turn, so no spiral, canting or other order lies lower.", "Moments this small change their size as they turn, which the model leaves out, so the temperatures may be wrong by a factor of two or more. Couplings that oppose this order cancel 42% of those that favour it. The Monte Carlo's figure is sensitive to errors in that share. In a ferrimagnet the Curie–Weiss temperature describes only the susceptibility far above the transition, and says little about the transition itself.", "The magnons are from linear spin-wave theory without anisotropy. Their stiffness is the geometric mean of three principal values that run from 790 to 2100 meV Å². The higher magnons would be broadened by the electrons' spin flips. The model holds these small moments at a fixed size, so its magnons may be far off.", "The response is on a k-mesh of 750 points, with a smearing of 0.1 eV.", "A metal's distant couplings converge slowly. In our test on 142 metals of up to 16 atoms, by the force theorem, a k-mesh 1.5 times as fine, with the couplings faded out by 36 Å, changed the mean-field temperature by a median 1%. It changed those stiffnesses and magnon speeds that we would give as values by a median 3%, and one in ten by over 14%, and it reversed the order's stability against small turns in 9 of the metals."]}, "run_times": {"this_property": ["r²SCAN single point (7 atoms, 120 k-points, spin-polarised, light settings): 15 s on 4 vCPUs (Intel Xeon).", "r²SCAN single point with exchange couplings (7 atoms, 750 k-points, spin-polarised): 33 min on 8 vCPUs (Intel Xeon).", "UppASD, classical Heisenberg Monte Carlo temperature scan with the model's ground state and spin waves (3 spins and 1,986 couplings per cell, supercells of some thousands of spins): 4.5 min on 4 vCPUs (AMD EPYC).", "Together these used 4.7 vCPU-hours."]}}